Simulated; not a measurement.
{"material": "amorphous As₁₀Se₆₂Te₂₈", "family": "infrared chalcogenide glasses", "design": {"base": "Se", "second": "Te", "second_percent": 28, "third": "As", "third_percent": 10, "fourth": null, "fourth_percent": 0}, "nominal_atomic_percent": {"As": 10.0, "Se": 62.0, "Te": 28.0}, "method": "One cell of this glass, which learned potentials quenched from the melt and DFT then relaxed. One cell's values scatter about the glass's. The melts were cooled under a load, which was chosen to bring six trial glasses near their measured densities. So fast a quench leaves more disorder than a real glass has, and the composition may really crystallise or unmix. VASP then calculated the cells in r²SCAN+rVV10 at one k-point, without spin. A cell counts as relaxed if no force is over 0.15 eV/Å. A learned potential proposes how the ions follow a strain or a field, and directions in which it slides are pinned. That can leave one cell's modulus a fifth too high. The moduli are Voigt's averages, an upper bound. Neighbours are counted within 0.4 Å of the sum of their covalent radii but not across four-membered rings, and their means are over the atoms. The mean bond length averages each kind of bond's median. The formation energy is from the elements' crystals and molecules, whose runs had their own cutoff and k-meshes, with no correction. The electrons' responses are plain r²SCAN's. The spectrum is of independent electrons on a finer mesh, with the empty bands raised by HSE06's shift. Tauc's line is fitted where α is 100,000 to 400,000 per cm. The index is at 1550 nm, from that spectrum alone. The index leaves out the defects' absorption, below the Tauc gap or under 0.25 eV in r²SCAN. A nearly gapless cell's index can be a fifth from the others'.", "check_against_measurements": {"summary": "Against measurements on chalcogenide films and glasses, this method's mean error, and its root-mean-square error in a change, were: density 3% low and 4% (32 cases, and 1 with no value); Young's modulus 14% low and 20% (32 cases); index 7% high and 11% (18 cases); dielectric constant κ 4% high and 24% (8 cases, and 2 with no value); Tauc gap 22% low and 29% (27 cases). Over amorphous materials of all sorts, they were 1% high and 2% for 50 bond lengths, and 1% high and 13% for 53 coordination numbers. Between like materials the Tauc gap did no better than predicting no change. There were too few cases to judge dielectric constant κ. No formation energy or thermal conductivity was compared.", "properties": {"density": {"bar": "met", "least_change_taken_as_resolved": "10%"}, "Young's modulus": {"bar": "missed, with an error in a change of 20%, against a bar of 13% and 44% for predicting no change", "least_change_taken_as_resolved": "22%"}, "refractive index": {"bar": "missed, with an error in a change of 11%, against a bar of 3.5% and 22% for predicting no change", "least_change_taken_as_resolved": "13%"}, "mean bond length": {"bar": "missed, with an error in a change of 2.7% among films, against a bar of 2% and 22% for predicting no change", "least_change_taken_as_resolved": "4%"}, "mean coordination number": {"bar": "missed, with an error in a change of 13% (15% among films), against a bar of 10% and 69% for predicting no change", "least_change_taken_as_resolved": "17%"}}, "failed": {"Tauc gap, between like materials": "an error in a change of 29%, against a bar of 9% and 24% for predicting no change"}}, "atoms_in_the_cell": {"As": 10, "Se": 62, "Te": 28}, "density_g_per_cm3": 4.759, "youngs_modulus_gpa": 13.526, "mean_coordination": 2.18, "mean_bond_length_angstrom": 2.509, "formation_energy_ev_per_atom": 0.064, "bulk_modulus_gpa": 12.869, "shear_modulus_gpa": 5.105, "failures": [], "structure_from_the_learned_potential": {"cubic_cell_side_angstrom": 14.703, "positions_angstrom": {"As": [[5.165, 8.275, 11.204], [13.315, 12.321, 12.612], [13.277, 10.027, 0.692], [2.868, 2.52, 5.597], [10.811, 4.989, 5.272], [14.305, 2.826, 14.013], [4.039, 7.256, 5.956], [8.436, 1.19, 4.237], [9.573, 14.272, 0.736], [12.208, 6.619, 14.217]], "Se": [[8.077, 0.989, 14.284], [3.834, 11.349, 9.99], [4.871, 2.605, 13.717], [8.139, 3.546, 7.312], [4.044, 6.242, 11.788], [11.899, 13.343, 10.86], [12.686, 13.899, 0.533], [12.325, 6.78, 5.929], [8.831, 8.46, 9.818], [3.255, 11.252, 1.967], [6.453, 0.293, 3.221], [0.731, 0.375, 4.671], [2.894, 2.364, 3.218], [10.248, 0.788, 2.714], [4.13, 9.612, 5.671], [14.698, 6.29, 13.836], [6.996, 3.717, 1.847], [11.501, 5.674, 12.129], [8.262, 11.988, 4.656], [4.905, 3.828, 5.324], [0.694, 9.921, 14.174], [13.408, 8.138, 2.231], [3.658, 0.007, 11.711], [10.424, 8.216, 5.701], [5.747, 6.624, 4.368], [3.048, 3.908, 14.419], [2.223, 5.028, 8.172], [0.004, 11.763, 3.265], [11.026, 9.846, 4.151], [9.459, 5.532, 7.22], [5.008, 12.77, 11.465], [0.52, 13.744, 12.602], [1.712, 13.973, 8.978], [7.985, 12.581, 1.489], [2.769, 13.663, 6.904], [10.291, 14.497, 12.145], [14.545, 10.838, 11.039], [3.967, 0.396, 14.0], [6.672, 11.872, 8.132], [1.874, 6.891, 4.722], [7.305, 4.535, 10.484], [12.132, 3.014, 0.27], [5.871, 4.135, 7.488], [12.484, 4.415, 2.15], [14.028, 1.365, 3.059], [13.536, 2.141, 11.907], [12.017, 8.961, 13.608], [8.376, 0.408, 7.399], [4.329, 8.533, 14.323], [8.072, 11.631, 11.88], [1.858, 11.834, 0.147], [9.128, 6.532, 0.279], [12.048, 9.72, 8.3], [4.298, 0.708, 6.593], [8.13, 3.559, 3.893], [11.794, 11.602, 5.595], [5.456, 6.752, 0.684], [8.04, 9.877, 13.444], [12.042, 3.026, 5.873], [5.403, 7.334, 8.969], [10.614, 0.285, 8.178], [3.047, 9.498, 11.151]], "Te": [[0.402, 4.736, 9.92], [5.305, 10.683, 0.532], [9.037, 11.609, 7.118], [11.479, 2.68, 8.414], [10.792, 2.325, 11.723], [13.895, 11.432, 8.643], [0.892, 4.888, 5.951], [11.987, 7.468, 10.202], [0.257, 0.2, 0.298], [7.222, 8.675, 7.813], [0.306, 3.778, 2.69], [3.834, 5.063, 1.86], [9.499, 10.675, 0.679], [0.215, 9.695, 4.69], [6.309, 5.416, 12.748], [13.536, 14.473, 6.302], [9.973, 10.752, 10.249], [9.298, 7.036, 2.751], [0.832, 6.825, 1.502], [6.956, 14.226, 9.327], [0.008, 7.421, 10.462], [7.209, 8.659, 3.573], [1.845, 10.247, 6.923], [7.804, 2.154, 11.16], [14.471, 0.997, 8.576], [6.132, 13.359, 5.188], [12.296, 12.904, 3.349], [8.748, 3.698, 0.021]]}}, "structure_relaxed_by_dft": {"cubic_cell_side_angstrom": 14.762, "positions_angstrom": {"As": [[5.112, 8.354, 11.278], [13.317, 12.348, 12.536], [13.233, 10.04, 0.832], [2.874, 2.482, 5.574], [10.79, 4.99, 5.268], [14.279, 2.825, 14.213], [4.095, 7.321, 5.83], [8.55, 1.23, 4.273], [9.496, 14.495, 0.658], [12.304, 6.639, 14.266]], "Se": [[7.871, 1.151, 14.505], [3.934, 11.431, 10.162], [4.845, 2.107, 14.607], [8.129, 3.488, 7.362], [4.092, 6.242, 11.686], [12.013, 13.359, 10.686], [12.639, 13.752, 0.68], [12.423, 6.636, 6.058], [8.764, 8.598, 9.822], [3.272, 11.112, 2.031], [6.543, 0.395, 3.212], [0.713, 0.284, 4.571], [2.805, 2.489, 3.192], [10.292, 0.902, 2.666], [4.127, 9.662, 5.368], [0.033, 6.326, 13.808], [7.057, 3.959, 1.978], [11.549, 5.653, 12.19], [8.536, 12.26, 4.574], [4.843, 3.895, 5.393], [0.57, 10.046, 14.333], [13.358, 8.02, 2.222], [3.7, 14.734, 11.936], [10.581, 8.161, 5.823], [5.857, 6.661, 4.333], [3.154, 3.82, 14.444], [2.275, 5.266, 8.189], [14.594, 11.65, 3.141], [11.126, 9.843, 4.315], [9.445, 5.473, 7.258], [5.065, 12.819, 11.675], [0.422, 13.833, 12.763], [1.951, 13.99, 8.949], [8.083, 12.676, 1.482], [2.881, 13.619, 6.815], [10.495, 14.463, 12.132], [14.673, 10.875, 11.1], [3.565, 0.201, 14.29], [6.804, 11.617, 8.057], [1.884, 6.808, 4.635], [7.435, 4.62, 10.429], [12.068, 3.172, 0.244], [5.849, 4.093, 7.553], [12.424, 4.377, 2.279], [13.951, 1.404, 3.157], [13.597, 2.241, 12.008], [12.106, 8.987, 13.662], [8.11, 0.422, 7.508], [4.421, 8.552, 14.281], [8.154, 11.7, 11.859], [1.834, 11.871, 0.314], [9.268, 6.661, 0.299], [12.213, 9.65, 8.338], [4.375, 0.606, 6.353], [8.164, 3.618, 4.022], [11.928, 11.618, 5.733], [5.58, 6.776, 0.594], [8.174, 10.005, 13.471], [11.898, 2.906, 5.791], [5.255, 7.766, 8.848], [10.42, 0.162, 8.001], [3.019, 9.594, 11.284]], "Te": [[0.514, 4.762, 9.959], [5.339, 10.665, 0.587], [9.268, 11.74, 7.065], [11.446, 2.482, 8.313], [10.974, 2.2, 11.741], [14.049, 11.377, 8.688], [0.962, 4.86, 5.984], [11.991, 7.441, 10.29], [0.057, 0.178, 0.407], [7.173, 9.102, 7.814], [0.268, 3.788, 2.787], [3.819, 5.218, 1.689], [9.679, 10.891, 0.576], [0.199, 9.653, 4.661], [6.358, 5.433, 12.63], [13.761, 14.432, 6.38], [10.063, 10.788, 10.223], [9.481, 7.18, 2.779], [0.77, 6.843, 1.466], [6.825, 0.149, 9.695], [14.718, 7.396, 10.537], [7.328, 8.69, 3.586], [1.982, 10.259, 6.754], [7.696, 2.212, 11.316], [0.078, 0.978, 8.522], [6.221, 13.312, 4.962], [12.239, 12.925, 3.371], [8.762, 3.937, 0.092]]}}, "run_times": ["melt and quench on a learned NEP in LAMMPS, and an anneal on PET-MAD-S 1.6, 6 runs (100 atoms): 1,015 to 2,062 s each on 4 vCPUs (AMD EPYC).", "r²SCAN+rVV10 relaxation in VASP, 6 runs (100 atoms): 932 to 3,383 s each on 16 vCPUs (AMD EPYC, Intel Xeon).", "r²SCAN response to a field in VASP, 3 runs (100 atoms): 2,054 to 4,187 s each on 16 vCPUs (AMD EPYC, Intel Xeon).", "r²SCAN+rVV10 force constants in VASP, 2 runs (100 atoms): 557 to 706 s each on 16 vCPUs (Intel Xeon).", "r²SCAN+rVV10 elastic constants in VASP, 5 runs (100 atoms): 1,045 to 2,297 s each on 16 vCPUs (AMD EPYC, Intel Xeon).", "HSE06 levels in VASP, 4 runs (100 atoms): 297 to 702 s each on 16 vCPUs (AMD EPYC, Intel Xeon).", "r²SCAN optical spectrum in VASP, 4 runs (100 atoms): 563 to 1,023 s each on 16 vCPUs (AMD EPYC, Intel Xeon).", "r²SCAN response to a field in VASP, with no result: 128 s on 16 vCPUs (AMD EPYC).", "r²SCAN+rVV10 force constants in VASP, with no result: 594 s on 16 vCPUs (AMD EPYC).", "r²SCAN+rVV10 elastic constants in VASP, with no result: 432 s on 16 vCPUs (AMD EPYC)."]}